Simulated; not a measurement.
{"formula": "Zr3Al", "space_group": "Pm-3m", "property": "the elastic constants, and the bulk, shear and Young's moduli", "method": {"name": "small strains, starting from the crystal as relaxed in LDA", "program": "our DFT code", "run_in": "LDA", "as_run": ["Our DFT code strained the relaxed crystal, in LDA."], "in_general": "The cell is strained slightly along each independent direction, its atoms are relaxed, and the elastic constants are read from the stresses, in the ground state's own method and magnetic order. The moduli are Hill's means for a dense polycrystal at 0 K. They say how a perfect crystal gives at first, and nothing of when it yields or breaks. Our DFT code, VASP or ABINIT gives the forces and stresses, and our own scripts fit the constants to them. Outside our DFT code they also relax the atoms, and they correct VASP's stress for its cutoff."}, "notes": ["Our DFT code strained the relaxed crystal, in LDA."], "values": {"bulk_modulus_in_GPa": 113, "shear_modulus_in_GPa": 60, "Young's_modulus_in_GPa": 153}, "structure": {"cell": {"a": 4.29}, "sites": [["Zr", "3c", 0, 0.5, 0.5], ["Al", "1a", 0, 0, 0]], "relaxed_in": "LDA", "starting_structure": "a calculated one from the Materials Project"}, "notes_on_the_results": {"notes": ["Elastic constants in GPa (atoms relaxed under strains of about 2%): C₁₁ = 164, C₁₂ = 87.1, C₄₄ = 81.3.", "A polycrystal, by Hill's mean: bulk modulus 113 GPa, shear modulus 60.1 GPa, Young's modulus 153 GPa, Poisson's ratio 0.27."]}, "run_times": {"this_calculation": ["Our DFT code, LDA relaxation in a fixed cell for the elastic constants, 2 runs (4 atoms, 17×17×17 k-mesh, 1 step): 6 s each on 16 vCPUs (Intel Xeon)."]}}